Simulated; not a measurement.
{"formula": "Ba2Ag2TeSF2", "space_group": "P4mm", "property": "infrared spectrum", "method": {"name": "r²SCAN, from the harmonic vibrations at Γ and the Born charges", "program": "dft", "known_error": "In our tests of r²SCAN on 200 measured infrared and Raman lines of 41 crystals, half of the frequencies were within 1.6% and nine in ten within 7%, soft ones worst, but no intensity was compared with a measurement."}, "notes": ["By symmetry, the optical modes are 2B1, seen in Raman spectra alone; and 5A1 + 7E, seen in both Raman and infrared spectra.", "Only a few kinds of bond are examined in naming a mode's motion, so it may also stretch others.", "The lines are at their harmonic, transverse frequencies. Stability away from Γ wasn't calculated. Intensities are areas, averaged over directions and for a mole of the formula as it's written. A relative one has the largest as 100, and is null where symmetry forbids the line. Brackets give the direction of the field that is absorbed. Only the main shares of the kinetic energy are given.", "The values leave out spin–orbit coupling.", "The remaining notes are on the crystal's structure and ground state.", "r²SCAN puts Cu's and Ag's filled d levels too high, so such a compound's gap is typically 0.6 to 1.1 eV too narrow, and can close.", "With spin–orbit coupling a gap in r²SCAN is usually too narrow, so it needn't be nearer the real one than the gap without."], "structure": {"cell": {"a": 4.389, "c": 9.609}, "sites": [["Ag", "2c", 0.5, 0, 0], ["Ba", "1a", 0, 0, 0.3124], ["Ba", "1b", 0.5, 0.5, 0.6223], ["Te", "1a", 0, 0, 0.8064], ["S", "1b", 0.5, 0.5, 0.1673], ["F", "2c", 0.5, 0, 0.4706]], "relaxed_in": "r²SCAN", "starting_structure": "a calculated one from the Open Quantum Materials Database"}, "values": {"infrared_active_lines": 12, "strongest_line_cm-1": 198, "its_intensity_km_per_mol": 489, "total_intensity_km_per_mol": 2112, "highest_polar_longitudinal_frequency_cm-1": 333, "lines": [{"frequency_cm-1": 40, "symmetry": "E (⊥ c)", "relative_intensity": 2, "raman_active": true, "kinetic_energy": "Ag 75%, Ba 15%"}, {"frequency_cm-1": 57, "symmetry": "E (⊥ c)", "relative_intensity": 0, "raman_active": true, "kinetic_energy": "Ag 51%, Ba 29%"}, {"frequency_cm-1": 69, "symmetry": "B1", "relative_intensity": null, "raman_active": true, "kinetic_energy": "Ag 100%"}, {"frequency_cm-1": 75, "symmetry": "A1 (∥ c)", "relative_intensity": 10, "raman_active": true, "kinetic_energy": "Ba 52%, Ag 30%"}, {"frequency_cm-1": 84, "symmetry": "E (⊥ c)", "relative_intensity": 9, "raman_active": true, "kinetic_energy": "Ba 71%, Ag 21%"}, {"frequency_cm-1": 102, "symmetry": "E (⊥ c)", "relative_intensity": 73, "raman_active": true, "kinetic_energy": "Te 43%, Ba 29%, S 17%"}, {"frequency_cm-1": 112, "symmetry": "A1 (∥ c)", "relative_intensity": 16, "raman_active": true, "kinetic_energy": "Te 47%, Ba 27%, Ag 24%"}, {"frequency_cm-1": 129, "symmetry": "A1 (∥ c)", "relative_intensity": 14, "raman_active": true, "kinetic_energy": "Ba 67%"}, {"frequency_cm-1": 146, "symmetry": "E (⊥ c)", "relative_intensity": 67, "raman_active": true, "kinetic_energy": "S 72%", "motion": "stretches Ag–S"}, {"frequency_cm-1": 188, "symmetry": "A1 (∥ c)", "relative_intensity": 57, "raman_active": true, "kinetic_energy": "S 67%", "motion": "stretches Ag–S"}, {"frequency_cm-1": 198, "symmetry": "E (⊥ c)", "relative_intensity": 100, "raman_active": true, "kinetic_energy": "F 89%", "motion": "stretches Ba–F"}, {"frequency_cm-1": 204, "symmetry": "B1", "relative_intensity": null, "raman_active": true, "kinetic_energy": "F 100%", "motion": "stretches Ba–F"}, {"frequency_cm-1": 246, "symmetry": "E (⊥ c)", "relative_intensity": 6, "raman_active": true, "kinetic_energy": "F 98%", "motion": "stretches Ba–F"}, {"frequency_cm-1": 272, "symmetry": "A1 (∥ c)", "relative_intensity": 77, "raman_active": true, "kinetic_energy": "F 76%, S 17%", "motion": "stretches Ba–F"}]}, "ground_state": {"method": "r²SCAN", "program": "dft", "energy_above_hull_meV_per_atom": 12, "magnetic_order": "none"}, "notes_on_the_results": {"notes": ["The Born charges, as means over directions and each element's atoms, are 0.99 for Ag, 2.98 for Ba, −1.97 for Te, −2.43 for S and −1.77 for F. A line's dipole needn't follow from the mean Born charges, since their principal values run from 0.54 to 1.34 for Ag, from −2.24 to −1.43 for Te, from −2.78 to −1.74 for S and from −2.36 to −1.42 for F."]}, "run_times": {"this_property": ["r²SCAN DFPT Γ-point phonons, permittivity and Born charges with their ground state (8 atoms, 72 k-points, 200-point k-mesh for the density and further k-points of its own for the field's response): 44 s on 16 vCPUs (Intel Xeon)."]}}